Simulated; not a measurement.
{"formula": "HfZn", "space_group": "Cmcm", "property": "plasma frequency and Fermi velocity", "method": {"name": "r²SCAN", "program": "The DFT code and BoltzTraP2 26.3.1", "known_error": "In our tests on 28 metals, its plasma frequencies missed the measured ones by 13% in the median and were mostly too high, most of all in the magnets Fe and FeSn, at 1.7 and 2.6 times the measured."}, "notes": ["BoltzTraP2 interpolated the bands from 478 irreducible k-points. The sums over the Fermi surface are at 300 K, without spin–orbit coupling. The plasma frequency is Drude's, unscreened. All electrons are taken to have one mean free path λ, which isn't calculated. Correlations that make electrons heavier are left out."], "caution": "The crystal's structure or ground state is in some doubt; see the notes after the results.", "structure": {"cell": {"a": 3.295, "b": 10.712, "c": 4.105}, "sites": [["Hf", "4c", 0, 0.1645, 0.25], ["Zn", "4c", 0, 0.4318, 0.25]], "relaxed_in": "r²SCAN", "starting_structure": "a calculated one from the Alexandria database"}, "values": {"plasma_frequency_eV": 4.65, "rms_fermi_velocity_1e5_m_per_s": 4.44, "resistivity_times_mean_free_path_1e-16_ohm_m2": 11.1, "lowest_plasma_frequency_eV": 3.48, "highest_plasma_frequency_eV": 5.58, "resistivity_times_mean_free_path_along_best_axis_1e-16_ohm_m2": 8.38, "resistivity_times_mean_free_path_along_worst_axis_1e-16_ohm_m2": 20.2}, "ground_state": {"method": "r²SCAN", "program": "dft", "energy_above_hull_meV_per_atom": 26, "magnetic_order": "none"}, "notes_on_the_results": {"notes": ["The plasma frequency is 5.58 eV along a, 4.65 along c and 3.48 along b, with a root mean square of 4.65. On their own k-mesh, these sums have 0.76 states per eV and atom at the Fermi level.", "The resistivity times λ is 8.38 × 10⁻¹⁶ Ω m² along a, 9.90 along c and 20.2 along b, with a harmonic mean of 11.1.", "The remaining notes are on the crystal's structure and ground state.", "Another structure of this formula, one from the Materials Project in space group Pm-3m, lies 15 meV per atom below the crystal."]}, "run_times": {"this_property": ["r²SCAN single point with band energies, 3 runs (4 atoms, 576 k-points): from 13 s (bands at 192 k-points) to 19 s (bands at 320 k-points) on 4 vCPUs (AMD EPYC), summing to 48 s.", "BoltzTraP2, band interpolation and Boltzmann transport, 2 runs (4 atoms, 4 bands): 5 s (192 irreducible k-points) and 6 s (478 irreducible k-points) on 4 vCPUs (AMD EPYC).", "Together these used 3.9 vCPU-minutes."]}}